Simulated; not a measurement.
{"formula": "MnSb2O6Te", "space_group": "C2/c", "property": "orbital make-up of the electronic states", "method": {"name": "r²SCAN+U (U = 1.7 eV on Mn), with Löwdin's projections of the states", "program": "our DFT code", "known_error": "In our tests on eleven compounds of Cr to Ni, VASP's U, which acts on other orbitals than our DFT code's, gave the d states 1 to 9 points more of the valence edge, in one made the lowest empty state another band's, and moved the d states' centre up by up to 0.4 eV and the anion's p down by up to 0.6 in the five where those were compared, while another choice of orbitals often changes a share by 10 to 60% of itself."}, "notes": ["Our DFT code projects the states on free atoms' orbitals, made orthogonal by Löwdin's method, and our own script averages over energy, so counts and shares are approximate.", "A shell's centre is the mean energy of the middle 80% of its filled states, over all its element's atoms, and its marks are the means around their 10% and 90% points. Its count includes its share of the bonds, so a formally empty shell has one too.", "What a shell has below the lowest energy that is counted, as in the 2s bands of N, O and F, is left out, so its count can be short.", "Energies are from the valence-band top, and states are counted down to −12 eV, or −17 for Sb 5s and Te 5s. A shell may have gaps between its marks, so its centre is a mean and needn't be a level. Weight in a distant band can pull a mark far out, and the centre too.", "The U lowers the filled states of the shell that it acts on and raises the empty ones, so these figures depend on its size.", "The shares of the highest filled and the lowest empty state are means over any states that are degenerate with them. Those within 0.3 eV can differ, since a flatter band nearby can outweigh that state.", "The rest of the states lies in shells that aren't named, such as most elements' outer s, or in no orbital, as between the atoms. Most metals' empty p shells aren't projected on, so their neighbours' counts and shares take in part of that weight.", "These states are calculated without spin–orbit coupling, which would split Sb 5p and Te 5p.", "The remaining notes are on the crystal's structure and ground state.", "In our tests on oxides, the gap in r²SCAN with a U missed measured ones by 0.5 eV on average, and was about as often too wide as too narrow.", "r²SCAN+U can choose the wrong magnetic order, or give one to a crystal that really has none."], "caution": "The crystal's structure or ground state is in some doubt; see the notes after the results.", "structure": {"cell": {"a": 9.243, "b": 5.922, "c": 11.147, "beta": 101.34}, "sites": [["Mn", "4c", 0.25, 0.25, 0], ["Sb", "8f", 0.12, 0.2226, 0.5814], ["O", "8f", 0.0576, 0.1506, 0.0741], ["O", "8f", 0.1555, 0.0098, 0.8052], ["O", "8f", 0.1937, 0.4263, 0.4448], ["Te", "4e", 0, 0.1949, 0.25]], "relaxed_in": "r²SCAN+U (U = 1.7 eV on Mn)", "starting_structure": "a calculated one from the Open Quantum Materials Database"}, "values": {"filled_shells": {"Mn 3d": {"electrons_per_atom": 5.1, "centre_eV": -2.88, "lower_mark_eV": -5.1, "upper_mark_eV": -0.7}, "Sb 5s": {"electrons_per_atom": 1.6, "centre_eV": -6.91, "lower_mark_eV": -10.0, "upper_mark_eV": -1.0}, "Sb 5p": {"electrons_per_atom": 1.5, "centre_eV": -4.21, "lower_mark_eV": -6.4, "upper_mark_eV": -1.1}, "O 2p": {"electrons_per_atom": 5.0, "centre_eV": -3.7, "lower_mark_eV": -7.1, "upper_mark_eV": -1.3}, "Te 5s": {"electrons_per_atom": 1.4, "centre_eV": -8.88, "lower_mark_eV": -10.6, "upper_mark_eV": -1.5}, "Te 5p": {"electrons_per_atom": 1.9, "centre_eV": -4.82, "lower_mark_eV": -7.0, "upper_mark_eV": -1.6}}, "shares_within_0.3_eV_of_the_valence_band_top_percent": {"Mn 3d": 46, "O 2p": 46, "Sb 5p": 2, "Te 5p": 1, "Sb 5s": 1, "the rest": 5}, "shares_within_0.3_eV_of_the_conduction_band_bottom_percent": {"Sb 5p": 63, "O 2p": 10, "Mn 3d": 4, "Sb 5s": 3, "Te 5p": 2, "Te 5s": 1, "the rest": 17}, "shares_of_the_highest_filled_state_percent": {"O 2p": 47, "Mn 3d": 44, "Sb 5p": 2, "Te 5p": 1, "Sb 5s": 1, "Te 5s": 1, "the rest": 4}, "shares_of_the_lowest_empty_state_percent": {"Sb 5p": 64, "O 2p": 9, "Mn 3d": 4, "Sb 5s": 3, "Te 5p": 2, "Te 5s": 2, "the rest": 17}}, "ground_state": {"method": "r²SCAN+U", "program": "our DFT code", "energy_above_hull_meV_per_atom": 194, "magnetic_order": "antiferromagnetic"}, "notes_on_the_results": {"notes": ["The remaining notes are on the crystal's structure and ground state.", "The crystal's relaxation moved far from the starting structure."]}, "run_times": {"this_property": ["Our DFT code, r²SCAN+U single point with density of states (40 atoms, 45 k-points, 300-point k-mesh for the density of states, spin-polarised): 4.3 min on 16 vCPUs (AMD EPYC)."]}}